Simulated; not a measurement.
{"formula": "Pd3Cu2Au3", "space_group": "Immm", "property": "electric field gradients and quadrupole couplings", "method": {"name": "r²SCAN", "program": "our DFT code", "known_error": "In our tests on 74 crystals, 83 quadrupole couplings of various elements lay typically 10% from the measured ones, and within 25% four times in five, though small ones can be far off."}, "notes": ["The gradients are for atoms at rest. Vzz is the tensor's principal value of largest size. A coupling is the size of eQVzz/h, for the isotope's tabulated quadrupole moment Q (Stone, IAEA, INDC(NDS)-0833, 2021). A site's number counts its element's sites in the structure's order. The gradients are calculated with harder PAW data than usual, which can change the gradients at elements other than Au by about a tenth.", "Spin–orbit coupling is left out, which can move the gradients at and beside Au. In our tests it moved some heavy elements' by next to nothing, and Bi's in Bi₂Se₃ by over half."], "caution": "Some of these results are doubtful; see the notes after them.", "structure": {"cell": {"a": 3.933, "b": 4.04, "c": 15.104}, "sites": [["Pd", "2a", 0, 0, 0], ["Pd", "4j", 0.5, 0, 0.364], ["Cu", "4i", 0, 0, 0.2506], ["Au", "2c", 0.5, 0.5, 0], ["Au", "4j", 0.5, 0, 0.1358]], "relaxed_in": "r²SCAN", "starting_structure": "a calculated one from the Open Quantum Materials Database"}, "values": {"sites": {"Pd1": {"Vzz_1e21_V_per_m2": 0.64, "asymmetry": 0.65, "isotope": "105Pd", "quadrupole_coupling_size_MHz": 10.3, "highest_NQR_line_MHz": 2.88}, "Pd2": {"Vzz_1e21_V_per_m2": -0.87, "asymmetry": 0.96, "isotope": "105Pd", "quadrupole_coupling_size_MHz": 13.9, "highest_NQR_line_MHz": 3.71}, "Cu": {"Vzz_1e21_V_per_m2": -0.94, "asymmetry": 0.06, "isotope": "63Cu", "quadrupole_coupling_size_MHz": 4.98, "highest_NQR_line_MHz": 2.49}}}, "ground_state": {"method": "r²SCAN", "program": "our DFT code", "energy_above_hull_meV_per_atom": 0, "magnetic_order": "none"}, "notes_on_the_results": {"notes": ["At Au1, a coarser mesh of k-points changes the gradient by 24%.", "By Löwdin's projections, Au1's d orbitals hold 9.74 electrons, and dxy + dx²−y² − (dxz + dyz)/2 − dz² is 0.00, with z along the axis of Vzz; Au2's d orbitals hold 9.75 electrons, and dxy + dx²−y² − (dxz + dyz)/2 − dz² is 0.00, with z along the axis of Vzz. These counts move charge from anions to cations, so they compare only between sites with like neighbours, and to about 0.03 electron. A positive imbalance makes Vzz more positive, but uneven p orbitals, which aren't counted, often outweigh it.", "The gradient at Pd1 and Pd2 is what is left of large parts that cancel. In our repeats of gradients over 0.3 × 10²¹ V/m² that passed our other checks, our DFT code's and VASP's sizes differed by over a quarter at 3 of 36 sites of Pd and 12 of 55 of Pt.", "At Pd1, Pd2 and Cu, a coarser mesh of k-points may change the gradient by up to a quarter, or by 0.04 × 10²¹ V/m² where it is small.", "Where the asymmetry is near 1, Vzz's sign and axis say little."]}, "run_times": {"this_property": ["Our DFT code, r²SCAN single point with electric field gradients, 2 runs (8 atoms, 800 eV cutoff): 42 s (1,728 k-points) and 81 s (3,456 k-points) on 16 vCPUs (AMD EPYC).", "Our DFT code, r²SCAN single point (8 atoms, 800 k-points): 52 s on 4 vCPUs (AMD EPYC).", "Together these used 36 vCPU-minutes."]}}